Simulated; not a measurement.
{"formula": "SrAlSi5O2N7", "space_group": "P1", "property": "quasiparticle band gap", "method": {"name": "G₀W₀ from r²SCAN, without phonons or spin–orbit coupling, but for the values that name the coupling", "program": "dft", "known_error": "In our tests on 25 oxides such as SnO₂, CaO and LaAlO₃, G₀W₀ from r²SCAN missed 12 measured band gaps by 0.4 eV on average, either way, and lay 0.3 above 13 edges of absorption."}, "notes": ["For the gap with spin–orbit coupling, each band edge is moved as the coupling moves it in r²SCAN.", "Excitons absorb light below this gap: by some tens of meV in a covalent semiconductor, by up to several tenths of an eV in an oxide, and by 1 to 4 eV where molecular ions or separate groups, such as NO₂⁻ or VO₄³⁻, hold them.", "The DFT code gives the quasiparticle levels, and our own scripts extrapolate them in plane waves and k-points and interpolate them onto a denser mesh of k-points.", "Coordinates of k are in the reciprocal axes of the conventional cell."], "caution": "Some of these results are doubtful; see the notes after them.", "structure": {"cell": {"a": 4.897, "b": 6.782, "c": 6.814, "alpha": 74.94, "beta": 69.41, "gamma": 68.91}, "sites": [["Sr", "1a", 0, 0, 0], ["Al", "1a", 0.5637, 0.4952, 0.1316], ["Si", "1a", 0.065, 0.2982, 0.3182], ["Si", "1a", 0.2277, 0.8231, 0.4648], ["Si", "1a", 0.2449, 0.4329, 0.8385], ["Si", "1a", 0.5581, 0.1079, 0.518], ["Si", "1a", 0.7322, 0.624, 0.6439], ["O", "1a", 0.3531, 0.7394, 0.2334], ["O", "1a", 0.8157, 0.4651, 0.4758], ["N", "1a", 0.0548, 0.651, 0.6694], ["N", "1a", 0.3768, 0.193, 0.754], ["N", "1a", 0.4328, 0.2638, 0.3018], ["N", "1a", 0.5072, 0.5268, 0.8728], ["N", "1a", 0.5132, 0.8595, 0.5328], ["N", "1a", 0.958, 0.0652, 0.4276], ["N", "1a", 0.9814, 0.4039, 0.0828]], "relaxed_in": "r²SCAN", "starting_structure": "a calculated one from the Materials Project"}, "values": {"band_gap_eV": 5.55, "gap_type": "indirect", "valence_top_at": "zone-boundary point k = (0, 0.5, 0.5)", "conduction_bottom_at": "Γ", "least_direct_gap_eV": 6.0, "least_direct_gap_at": "Γ", "numerical_error_eV": 0.08, "quasiparticle_weight_at_valence_top": 0.8, "quasiparticle_weight_at_conduction_bottom": 0.85, "gap_between_the_same_states_in_r²SCAN_eV": 3.97, "gap_between_the_same_states_with_bare_exchange_eV": 11.7, "band_gap_with_spin_orbit_eV": 5.55, "least_direct_gap_with_spin_orbit_eV": 6.0}, "ground_state": {"method": "r²SCAN", "program": "dft", "energy_above_hull_meV_per_atom": 21, "band_gap_eV": 3.97, "magnetic_order": "none"}, "notes_on_the_results": {"notes": ["Those differ slightly, which adds to the error of any difference between the runs, and can by itself fail a check.", "On 32 k-points, with the screening and the empty bands cut off at 100 eV, G₀W₀'s gap is an unconverged 5.08 eV. Extrapolating the mesh, from 16 and 32 points, changes that by 0.00 eV. Extrapolating the basis, by runs with harder PAW files and cutoffs of up to 260 eV on a coarser mesh, and by a remainder that is fitted to higher cutoffs in small cells, changes it by +0.48 eV. The numerical error is about ±0.08 eV, mostly from the basis.", "Spin–orbit coupling changes r²SCAN's gap by under 0.02 eV."]}, "run_times": {"this_property": ["G₀W₀@r²SCAN quasiparticle energies with their ground state, 2 runs (16 atoms, 484 bands, 100 eV screening cutoff): 16 s (4 k-points) and 76 s (16 k-points) on 4 vCPUs (Intel Xeon).", "G₀W₀@r²SCAN quasiparticle energies with their ground state (16 atoms, 32 k-points, 484 bands, 100 eV screening cutoff): 78 s on 16 vCPUs (Intel Xeon).", "G₀W₀@r²SCAN quasiparticle energies with their ground state, 2 runs (16 atoms, 4 k-points): 2.0 min (521 bands, 105 eV screening cutoff) and 6.2 min (984 bands, 165 eV screening cutoff) on 4 vCPUs (Intel Xeon).", "G₀W₀@r²SCAN quasiparticle energies with their ground state (16 atoms, 4 k-points, 1,904 bands, 260 eV screening cutoff): 9.1 min on 16 vCPUs (Intel Xeon).", "r²SCAN single point with band energies (16 atoms, 60 k-points, bands at 16 k-points): 22 s on 4 vCPUs (Intel Xeon).", "r²SCAN+SOC single point with band energies (16 atoms, 60 k-points, with a search for the band edges over many further k-points): 21 s on 16 vCPUs (Intel Xeon).", "Together these used 3.5 vCPU-hours."]}}